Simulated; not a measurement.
{"formula": "PbTcO4", "space_group": "P2_1/c", "property": "magnetic ground state among collinear orders", "method": {"name": "r²SCAN", "program": "dft", "known_error": "On oxides and halides that come out as metals without a U in our tests, it told rightly whether a magnet has a net moment or is an antiferromagnet in 25 of 44, and gave moments to 32 of 38 that have no magnetic order. Its competing phases and elements may have used any of our builds. Put on one zero, their energies agreed within 0.13 meV per atom in nine of ten, but about one magnetic run in fifty ended in another state."}, "notes": ["The moments are spins alone, and a site's is that within a sphere whose radius is about 0.4 of its atom's shortest bond. That holds only a third to three quarters of a 4d or 5d ion's spin.", "A label such as O1 counts that element's sites, in the structure's order.", "The values with spin–orbit coupling rest on a further run, with no atom moved and the spins started along c. All the others leave it out.", "The polarisation is averaged over about 0.1 eV.", "Without a U, r²SCAN can turn an insulating oxide or halide with moments into a metal.", "r²SCAN can give a metal moments that are too large, or that the real one lacks, and can choose the wrong order."], "caution": "Some of these results are doubtful; see the notes after them.", "values": {"magnetic_order": "ferromagnetic", "kind_of_order_is_decided_in_this_method": false, "net_moment_μB_per_formula_unit": 1.0, "magnetisation_T": 0.13, "site_moments_μB": {"Tc": 0.42, "O1": 0.08, "O2": 0.06}, "spin_polarisation_at_fermi_level_percent": 100, "whole_band_gap_of_the_insulating_spin_eV": 2.19, "with_spin_orbit": {"sizes_of_spin_moments_μB": {"Tc": 0.41}, "net_spin_moment_μB_per_formula_unit": 0.98}, "without_it_on_the_same_k_points": {"sizes_of_spin_moments_μB": {"Tc": 0.42}, "net_spin_moment_μB_per_formula_unit": 1.0}, "list_of_orders": [{"order": "parallel spins", "energy_meV_per_magnetic_atom": 0}, {"order": "spins opposed in half of the Tc–Tc pairs at 3.95 Å, half at 4.93 Å and half at 5.01 Å", "energy_meV_per_magnetic_atom": 3.8}, {"order": "spins opposed in all of the Tc–Tc pairs at 3.95 Å, none at 4.93 Å and 1/3 at 5.01 Å", "energy_meV_per_magnetic_atom": 3.9}, {"order": "spins opposed in none of the Tc–Tc pairs at 3.95 Å, all at 4.93 Å and all at 5.01 Å", "energy_meV_per_magnetic_atom": 3.9}]}, "structure": {"cell": {"a": 6.392, "b": 7.661, "c": 9.728, "beta": 130.21}, "sites": [["Pb", "4e", 0.049, 0.0686, 0.3201], ["Tc", "4e", 0.4268, 0.6715, 0.6858], ["O", "4e", 0.2513, 0.5247, 0.5036], ["O", "4e", 0.3007, 0.6121, 0.1145], ["O", "4e", 0.2315, 0.1931, 0.7292], ["O", "4e", 0.331, 0.6395, 0.8202]], "relaxed_in": "r²SCAN", "starting_structure": "a calculated one from the Alexandria database"}, "ground_state": {"method": "r²SCAN", "program": "dft", "energy_above_hull_meV_per_atom": 65}, "notes_on_the_results": {"notes": ["By their coarse meshes of k-points, the list's energies can be several meV off.", "The magnetic order is undecided, since the lowest states are too close to rank with confidence. One of them has a net moment of 0.5 μB per formula unit, and the values are for another.", "This is the lowest state found from 20 collinear starts. The list's distances and energies, per Tc, are from rougher runs with fewer k-points, on the structure relaxed from parallel spins. With the two compared states relaxed and with the full k-points, the best other state lies 3.1 meV per Tc higher. The list leaves out further states, from +4.0 up.", "It is a half-metal, with its gap in the minority spin."]}}